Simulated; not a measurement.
{"title": "The residual resistivity of Al3Ta (D022) with vacancies on sites of Ta, 6.2 for each 100 of all its sites, which is 25% of its Ta sites", "composition, at.%": {"Ta": 20.0, "Al": 80.0}, "the perfect crystal": "Al3Ta (D022), I4/mmm (139)", "series": ["The residual resistivity of Al3Ta (D022) with vacancies on sites of Ta", "The residual resistivity of Al3Ta (D022) with defects, about 6 for each 100 of all the crystal's sites", "The residual resistivity of aluminides with vacancies on sites of the other element, about 6 for each 100 of all the crystal's sites"], "method": "The Kubo–Greenwood formula, summed by our own script on the levels and velocities of plane-wave PAW DFT in VASP 6.6.1, in r²SCAN, PBEsol and LDA, all on structures that PBEsol relaxed at 400 eV on 2×2×2 k-points. Each method has one self-consistent run on each cell, on 8 other inequivalent k-points, at 400 eV, with a Gaussian smearing of 0.1 eV and the PBE PAW datasets Al and Ta. The runs have no spin, and no moments were tried. A periodic cell conducts perfectly by itself, so each one's conductivity, as a mean over directions, was summed with an added scattering rate η of 0.1 to 0.5 eV (a Lorentzian's half width), and fitted to 1/(ρ + aη) + cη. The result is the cells' mean ρ, and the extrapolation is our own. The atoms are at rest, so it leaves out phonons, as well as grain boundaries, surfaces, spin–orbit coupling and localisation beyond the cell.", "structures found by": "Three supercells of different shapes each had 48 Ta and 144 Al sites. In each, 12 random Ta atoms were taken out. Each cell was shaken and relaxed on the learned potential PET-MAD, and PBEsol then relaxed its atoms and its cell. The disorder is frozen in, and wasn't annealed. We didn't calculate whether the crystal would hold so much, or would hold it in this form, so a real film may instead have other defects, clusters or a second phase.", "our tests": "We compared about 680 of our results with about 3 defects for each 100 sites, in PBEsol, with the dilute limit by another method and program, which they needn't match exactly. In hosts with ample carriers, about 530 defects with no spin gave a median of 0.99 times that limit, with four fifths between 0.78 and 1.22 times, and all between 0.3 and 2.5. Another 70 weak scatterers, whose limit is under 5 µΩ·cm, gave 0.8 to 2.3 times, and 34 that were run with spin 0.2 to 1.9. In semimetals and other hosts with few carriers, 46 gave 0.1 to 3.3 times. That leaves out the cases that we call unresolved and ten whose guests lay in another place, and no larger amount was compared. The functionals share these errors, so their spread is no bound on them.", "lab check": "This method narrowly passed its lab check on crystals. r²SCAN (or PBEsol, for three with moments) was off by a factor of 1.32 on average, where our limit for passing is 1.35, against the measured residual resistivities of 21 crystals with 2 to 26% of vacancies or solutes. It gave 0.6 to 1.3 times the measured value, but 3.5 times for one nitride whose perfect crystal is unstable. It put in the right order all ten pairs that differ only in amount, and whose measured values differ by over 20%. None had interstitials or exchanged atoms, and none was of NiAl, TiN, Ru, Mo, Rh or Ir.", "doubts": ["Spin–orbit coupling, which these values lack, raised the resistivity of a lone defect of their sort by 145% in our other runs.", "Some of these results are doubtful; see the notes after them."], "results": {"r²SCAN": {"the residual resistivity, in µΩ·cm": 303, "the same from each cell alone, µΩ·cm": [310, 322, 276], "the same from η of 0.2 to 0.6 eV, µΩ·cm": 305, "the same for the perfect crystal, which should give zero, µΩ·cm": 67.0, "states at the Fermi level, per eV and atom": 0.25, "the perfect crystal's states there": 0.15}, "PBEsol": {"the residual resistivity, in µΩ·cm": 290, "the same from each cell alone, µΩ·cm": [295, 315, 260], "the same from η of 0.2 to 0.6 eV, µΩ·cm": 291, "the same for the perfect crystal, which should give zero, µΩ·cm": 23.2, "states at the Fermi level, per eV and atom": 0.27, "the perfect crystal's states there": 0.17}, "LDA": {"the residual resistivity, in µΩ·cm": 290, "the same from each cell alone, µΩ·cm": [295, 315, 260], "the same from η of 0.2 to 0.6 eV, µΩ·cm": 291, "the same for the perfect crystal, which should give zero, µΩ·cm": 28.4, "states at the Fermi level, per eV and atom": 0.27, "the perfect crystal's states there": 0.16}}, "the methods' range, as % of their mean": 4, "the resistivity over the number of defects for each 100 of all the sites, µΩ·cm": {"r²SCAN": 48, "PBEsol": 46, "LDA": 46}, "each element's rough share of the states at the Fermi level within the atoms' spheres, in r²SCAN, %": {"Ta": 72, "Al": 28}, "the relaxed cells, in PBEsol": {"density, g/cm³": 5.82, "the perfect crystal's density, g/cm³": 6.97, "swelling over the perfect crystal with as many sites, % by volume (unsure by 0.5 points or more)": -0.9, "the largest principal strain of any cell against the perfect crystal, at equal volumes, % (unsure by up to 2 points)": 0.4, "rms move of the atoms from their sites, Å": 0.08, "shortest and typical distance from an atom of the first element to the nearest of the second, Å": {"Ta–Ta": [3.75, 3.79], "Ta–Al": [2.68, 2.7], "Al–Al": [2.64, 2.68]}}, "the first cell": {"vectors, Å": [[-7.623, 7.639, -8.498], [3.809, 11.455, 8.497], [11.428, 3.816, -8.495]], "atoms, Å": [["Al", 3.92, 11.34, -12.75], ["Al", -5.72, 7.63, -6.37], ["Al", 11.42, 5.72, -6.37], ["Al", -1.9, 9.55, -8.45], ["Al", -0.01, 9.55, -10.6], ["Al", 5.7, 3.83, -2.12], ["Al", -3.77, 7.66, -4.25], ["Al", -1.9, 7.62, -6.37], ["Al", -3.84, 9.56, -6.36], ["Al", 9.51, 9.55, -8.52], ["Al", -0.02, 5.71, -2.12], ["Al", -1.9, 7.62, -2.12], ["Al", -0.02, 7.65, -4.22], ["Al", 1.9, 7.66, -6.37], ["Al", 0.01, 9.55, -6.34], ["Al", 1.9, 9.57, -8.47], ["Al", 3.78, 9.55, -10.61], ["Al", 1.89, 11.47, -10.62], ["Al", 3.81, 15.27, -12.7], ["Al", 1.9, 3.82, 2.12], ["Al", 11.43, 9.55, -6.38], ["Al", 2.02, 5.84, -0.02], ["Al", 3.81, 5.71, -2.13], ["Al", 1.91, 7.65, -2.09], ["Al", 3.68, 7.53, -4.2], ["Al", 5.7, 7.65, -6.36], ["Al", 3.82, 9.56, -6.35], ["Al", 5.72, 9.56, -8.54], ["Al", 7.63, 9.54, -10.62], ["Al", 5.73, 11.48, -10.61], ["Al", -3.6, 11.46, -4.22], ["Al", -1.9, 11.45, -6.4], ["Al", -3.79, 13.33, -6.29], ["Al", 5.59, 5.87, 0.07], ["Al", -0.02, 13.36, -10.6], ["Al", 5.73, 7.64, -2.14], ["Al", 7.61, 7.64, -4.23], ["Al", 9.52, 7.64, -6.37], ["Al", 7.61, 9.55, -6.37], ["Al", 2.01, 13.48, -8.45], ["Al", 3.8, 13.34, -10.65], ["Al", 9.5, 7.65, -2.12], ["Al", -1.8, 9.69, -0.05], ["Al", -0.01, 9.55, -2.14], ["Al", -1.91, 11.47, -2.12], ["Al", -0.1, 11.56, -4.2], ["Al", 1.89, 11.44, -6.37], ["Al", 0.02, 13.37, -6.39], ["Al", 11.54, 11.56, -4.22], ["Al", 1.91, 7.63, 2.14], ["Al", -0.02, 9.58, 2.08], ["Al", 1.92, 9.55, 0.04], ["Al", 3.82, 9.58, -2.13], ["Al", 1.9, 11.45, -2.11], ["Al", 3.69, 11.57, -4.25], ["Al", 5.7, 11.47, -6.38], ["Al", 3.81, 13.37, -6.37], ["Al", 5.61, 13.48, -8.5], ["Al", 7.6, 13.38, -10.61], ["Al", 5.74, 15.29, -10.65], ["Al", 5.49, 17.18, -8.52], ["Al", -3.83, 13.35, -2.13], ["Al", 5.73, 19.07, -10.65], ["Al", 3.86, 7.73, 4.21], ["Al", -1.89, 15.26, -6.31], ["Al", 3.79, 9.54, 2.13], ["Al", 5.62, 9.42, 0.07], ["Al", 7.61, 9.54, -2.11], ["Al", 5.73, 11.44, -2.14], ["Al", 7.6, 11.44, -4.25], ["Al", 9.53, 11.47, -6.37], ["Al", 7.62, 13.36, -6.4], ["Al", -0.07, 15.15, -4.26], ["Al", 1.89, 15.3, -6.36], ["Al", 0.02, 17.17, -6.38], ["Al", 2.11, 17.18, -8.49], ["Al", 11.42, 9.54, -2.17], ["Al", 9.49, 11.43, -2.13], ["Al", -1.82, 13.25, -0.07], ["Al", -0.01, 13.38, -2.16], ["Al", -1.92, 15.26, -2.14], ["Al", 11.57, 15.16, -4.3], ["Al", 1.92, 11.46, 2.14], ["Al", 0.01, 13.39, 2.13], ["Al", 1.78, 13.25, -0.04], ["Al", 3.86, 13.36, -2.09], ["Al", 1.88, 15.3, -2.13], ["Al", 3.68, 15.17, -4.29], ["Al", 5.74, 15.29, -6.36], ["Al", 3.81, 17.19, -6.32], ["Al", 13.22, 13.23, -0.05], ["Al", 3.8, 9.55, 6.35], ["Al", 13.35, 15.29, -2.14], ["Al", 3.89, 11.38, 4.22], ["Al", 5.72, 11.45, 2.09], ["Al", 3.78, 13.37, 2.13], ["Al", 5.74, 13.35, 0.04], ["Al", 7.62, 13.37, -2.11], ["Al", 5.72, 15.28, -2.14], ["Al", 7.62, 15.29, -4.26], ["Al", 9.49, 15.29, -6.36], ["Al", 7.61, 17.18, -6.39], ["Al", -1.92, 17.18, -0.04], ["Al", -0.01, 17.19, -2.15], ["Al", 5.7, 11.46, 6.39], ["Al", 7.39, 11.45, 4.25], ["Al", 1.86, 19.07, -6.34], ["Al", 7.65, 13.37, 2.13], ["Al", 9.62, 13.24, -0.01], ["Al", 11.43, 13.36, -2.14], ["Al", 9.54, 15.27, -2.12], ["Al", 3.79, 19.09, -4.29], ["Al", 5.73, 19.07, -6.37], ["Al", 11.43, 13.38, 2.13], ["Al", 7.53, 7.74, -12.75], ["Al", 1.91, 15.27, 2.12], ["Al", -3.8, 5.72, -6.37], ["Al", 1.91, 17.17, 0.02], ["Al", 3.81, 17.18, -2.12], ["Al", 1.9, 19.09, -2.12], ["Al", 9.53, 5.73, -8.52], ["Al", -0.01, 1.91, -2.15], ["Al", -1.9, 3.81, -2.13], ["Al", 0.23, 3.81, -4.25], ["Al", 5.72, 15.26, 2.08], ["Al", -0.01, 5.71, -6.36], ["Al", 1.91, 5.72, -8.44], ["Al", 7.62, 17.18, -2.13], ["Al", 1.9, 7.63, -10.62], ["Al", 7.72, 19.17, -4.26], ["Al", 9.51, 19.06, -6.4], ["Al", 7.59, 21.0, -6.4], ["Al", 1.88, 1.9, -0.03], ["Al", -3.79, 9.53, -10.63], ["Al", 1.9, 3.82, -2.06], ["Al", 3.58, 3.79, -4.23], ["Al", 5.7, 3.81, -6.37], ["Al", 3.82, 5.71, -6.36], ["Al", 5.72, 5.71, -8.49], ["Al", 11.44, 17.17, -2.14], ["Al", 5.72, 7.61, -10.6], ["Al", 7.6, 3.82, -4.25], ["Al", 1.9, 11.45, -14.87], ["Al", 7.61, 5.72, -6.37], ["Ta", 15.2, 15.24, -0.01], ["Ta", 9.49, 13.35, 4.26], ["Ta", -3.81, 7.64, -8.47], ["Ta", -1.88, 5.7, -4.25], ["Ta", 0.01, 7.64, -8.47], ["Ta", 1.9, 9.53, -12.75], ["Ta", 0.01, 3.84, -0.01], ["Ta", 3.81, 7.64, -8.5], ["Ta", -3.81, 11.45, -8.5], ["Ta", 5.67, 5.71, -4.23], ["Ta", 7.61, 7.63, -8.49], ["Ta", 1.91, 13.35, -12.74], ["Ta", -0.01, 11.51, -8.45], ["Ta", -0.01, 7.64, 0.0], ["Ta", 1.9, 9.56, -4.22], ["Ta", 3.82, 11.47, -8.51], ["Ta", 5.72, 13.37, -12.75], ["Ta", -5.72, 13.35, -4.27], ["Ta", 5.66, 9.53, -4.24], ["Ta", 7.62, 11.49, -8.53], ["Ta", 0.02, 15.29, -8.5], ["Ta", 9.54, 9.56, -4.24], ["Ta", 3.84, 11.46, 0.01], ["Ta", 5.7, 13.37, -4.25], ["Ta", 7.59, 15.29, -8.49], ["Ta", 7.63, 11.42, 0.01], ["Ta", 9.52, 13.37, -4.25], ["Ta", -0.03, 15.28, -0.01], ["Ta", 1.88, 17.19, -4.24], ["Ta", 1.93, 13.4, 4.24], ["Ta", 3.81, 15.24, -0.02], ["Ta", 5.69, 17.18, -4.25], ["Ta", 7.61, 19.05, -8.52], ["Ta", 7.64, 15.26, 0.01], ["Ta", 9.57, 17.18, -4.26], ["Ta", 11.43, 15.25, -0.01]]}, "notes_on_the_results": {"doubts": ["Above about 300 µΩ·cm, localisation and the functionals' too small gaps matter, so the true value may be far higher.", "The perfect crystal should give zero, but gives 67 µΩ·cm in r²SCAN and 28 µΩ·cm in LDA, as the fit can take low transitions between a crystal's own bands for scattering. This value may be too high by about as much.", "The perfect crystal has few or slow carriers, which so few k-points sample poorly, so with few or weak defects the value may be off severalfold."]}, "run_times": ["relaxations with the learned potential PET-MAD, and not DFT, 4 runs (180 to 192 atoms): 17 to 36 s each on 4 vCPUs (AMD EPYC, Intel Xeon).", "PBEsol relaxation, in VASP, 4 runs (180 to 192 atoms): 233 to 1,681 s each on 32 vCPUs (AMD EPYC, Intel Xeon).", "r²SCAN single point with optical matrix elements, in VASP, 6 runs (180 to 192 atoms): 601 to 1,231 s each on 32 vCPUs (AMD EPYC, Intel Xeon).", "PBEsol single point with optical matrix elements, in VASP, 6 runs (180 to 192 atoms): 371 to 782 s each on 32 vCPUs (AMD EPYC, Intel Xeon).", "LDA single point with optical matrix elements, in VASP, 6 runs (180 to 192 atoms): 392 to 834 s each on 32 vCPUs (AMD EPYC, Intel Xeon)."]}